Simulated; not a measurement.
{"formula": "VFe2B4", "space_group": "Immm", "property": "surface energy and work function", "of": {"face": "(1 1 2)", "termination": "B, with FeB at 0.17 Å beneath it as cut"}, "method": {"name": "r²SCAN on a slab", "program": "dft", "known_error": "In our r²SCAN tests on four faces of Fe and Ni, work functions were 0.25 to 1.0 eV too low, and Fe's mean surface energy matched measurement; other magnets' are untested."}, "notes": ["The slab was started in the crystal's magnetic order, and no other was tried at the face.", "The surface stress is rough: in our test on one face of a metal, it went from 0.8 to 1.9 N/m with the mesh and the thickness.", "The moments are sizes, for each element's outermost atoms, however deep those lie. Each is within a sphere whose radius is about 0.4 of its atom's shortest bond, so a change in that bond at the face changes the value by that alone.", "The slab is bare and stoichiometric. A learned potential (PET-OMat) chose its cut and starting positions, from which r²SCAN relaxed it. A reconstruction may have been missed, and no other thickness was tried.", "The remaining notes are on the crystal's structure and ground state.", "r²SCAN puts the magnetic metals Cr, Fe and Co too low in energy beside many of their compounds, so one that has been made can seem unstable, most of all where that element is among its competing phases.", "r²SCAN can give a metal moments that are too large, or that the real one lacks, and can choose the wrong order."], "caution": "The crystal's structure or ground state is in some doubt; see the notes after the results.", "structure": {"cell": {"a": 2.94, "b": 2.986, "c": 12.708}, "sites": [["V", "2a", 0, 0, 0], ["Fe", "4j", 0.5, 0, 0.1864], ["B", "4i", 0, 0, 0.4321], ["B", "4j", 0.5, 0, 0.3577]], "relaxed_in": "r²SCAN", "starting_structure": "a calculated one, made by putting other elements into a structure from the Materials Project or the Crystallography Open Database and relaxing it with the learned potential PET-OMat", "slab": {"atoms": 168, "thickness_A": 11.9, "surface_cell": {"a": 10.7, "b": 10.75, "gamma": 102.8}}}, "values": {"surface_energy_J_per_m2": 2.32, "work_function_eV": 4.81, "tensile_surface_stress_averaged_over_directions_N_per_m": 4.3, "outer_atoms_move_out_from_slab_middle_A": {"B": -0.07}, "moment_within_spheres_of_topmost_atoms_μB": {"Fe": 2.29}, "their_moment_within_spheres_in_the_crystal_μB": {"Fe": 2.04}}, "ground_state": {"method": "r²SCAN", "program": "dft", "energy_above_hull_meV_per_atom": 3, "magnetic_order": "antiferromagnetic"}, "notes_on_the_results": {"notes": ["The cut breaks 21.4 Fe–B (2.10 to 2.20 Å), 21.4 V–B (2.26 to 2.36 Å), 10.7 Fe–Fe (2.61 to 2.92 Å), 7.1 B–B (1.75 Å), 7.1 V–Fe (2.78 to 2.79 Å) and 7.1 V–V (2.94 to 2.99 Å) bonds per nm², for the two new faces together.", "The remaining notes are on the crystal's structure and ground state.", "In its magnetic order, a distortion shifts atoms by up to 0.04 Å, which is averaged out in the structure that is given."]}, "run_times": {"this_property": ["The learned potential PET-OMat, first guess at the structure, which DFT may not use (28 atoms): 9 s on 4 vCPUs (Intel Xeon).", "The learned potential PET-OMat, screening and relaxations of candidate slabs, 4 runs: from 51 s (at most 96 atoms, 1 face) to 3.4 min (at most 171 atoms, 7 faces) on 16 vCPUs, summing to 7.1 min.", "r²SCAN relaxation in a fixed cell, 4 runs (spin-polarised, cell with vacuum): from 88 s (56 atoms, 52 k-points, 7 steps) to 5.2 min (168 atoms, 16 k-points, 6 steps) on 16 vCPUs (AMD EPYC), summing to 13 min.", "r²SCAN single point, 7 runs (spin-polarised): from 67 s (56 atoms, 95 k-points, cell with vacuum) to 8.2 min (168 atoms, 36 k-points, cell with vacuum) on 16 vCPUs, summing to 24 min.", "Together these used 12 vCPU-hours.", "These runs were for 4 cuts of its faces together."]}}